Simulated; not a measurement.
{"formula": "TiVMn2As4", "space_group": "P2/m", "property": "Bader charges", "method": {"name": "r²SCAN, with Bader's analysis of the density", "program": "our DFT code", "known_error": "In our tests on over 100 crystals, our DFT code's and VASP's mean charges of an element differed by 0.01 e in the median, and by about 0.3 e at most, in perchlorates, where our DFT code's match a calculation with all the electrons."}, "notes": ["A Bader charge is not an oxidation state: in a salt it's usually smaller, and in an alloy it also counts how the atoms share the space.", "Our own script averages the atoms' charges, and gives any maximum of the density on a bond between two like atoms of a non-metal or metalloid to those atoms.", "Electrons between the atoms, as in an electride, count as an atom's unless the density has a maximum there.", "The remaining notes are on the crystal's structure and ground state.", "r²SCAN can give a metal moments that are too large, or that the real one lacks, and can choose the wrong order."], "structure": {"cell": {"a": 5.919, "b": 3.605, "c": 6.491, "beta": 90.32}, "sites": [["Ti", "1a", 0, 0, 0], ["V", "1h", 0.5, 0.5, 0.5], ["Mn", "1d", 0.5, 0, 0], ["Mn", "1f", 0, 0.5, 0.5], ["As", "2m", 0.2514, 0, 0.6687], ["As", "2n", 0.2543, 0.5, 0.1724]], "relaxed_in": "r²SCAN", "starting_structure": "a calculated one from the Materials Project"}, "values": {"mean_charges_e": {"Ti": 1.46, "V": 1.18, "Mn": 0.88, "As": -1.1}, "mean_basin_volumes_Å3": {"Ti": 10.4, "V": 10.9, "Mn": 11.6, "As": 23.5}}, "ground_state": {"method": "r²SCAN", "program": "our DFT code", "energy_above_hull_meV_per_atom": 25, "magnetic_order": "ferromagnetic"}, "run_times": {"this_property": ["Our DFT code, r²SCAN single point with Bader charges (8 atoms, 600 k-points, spin-polarised): 53 s on 16 vCPUs (AMD EPYC)."]}}